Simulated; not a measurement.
{"formula": "C8H9ClN4O", "space_group": "P-1", "property": "Bader charges", "method": {"name": "r²SCAN+rVV10, with Bader's analysis of the density", "program": "our DFT code", "known_error": "In our tests on over 100 crystals, our DFT code's and VASP's mean charges of an element differed by 0.01 e in the median, and by about 0.3 e at most, in perchlorates, where our DFT code's match a calculation with all the electrons."}, "notes": ["Sites are numbered by element in the order of the structure's list, and are given only where an element's atoms differ by 0.05 e or more.", "A Bader charge is not an oxidation state: in a salt it's usually smaller, and in an alloy it also counts how the atoms share the space.", "Our own script averages the atoms' charges, and gives any maximum of the density on a bond between two like atoms of a non-metal or metalloid to those atoms.", "The remaining notes are on the crystal's structure and ground state.", "In a crystal of molecules, the gap in r²SCAN+rVV10 was typically 35 to 45% narrower than by G₀W₀ in our tests."], "structure": {"cell": {"a": 6.623, "b": 8.138, "c": 9.412, "alpha": 64.15, "beta": 84.61, "gamma": 73}, "sites": [["C", "2i", 0.0273, 0.1664, 0.0855], ["C", "2i", 0.0569, 0.361, 0.2011], ["C", "2i", 0.0694, 0.7256, 0.8326], ["C", "2i", 0.1824, 0.5268, 0.2758], ["C", "2i", 0.2372, 0.1499, 0.0412], ["C", "2i", 0.2678, 0.3451, 0.1611], ["C", "2i", 0.3236, 0.7105, 0.3634], ["C", "2i", 0.3619, 0.2378, 0.079], ["H", "2i", 0.0145, 0.7082, 0.3725], ["H", "2i", 0.0641, 0.9068, 0.943], ["H", "2i", 0.1253, 0.8734, 0.4579], ["H", "2i", 0.2319, 0.7122, 0.798], ["H", "2i", 0.3043, 0.0678, 0.9745], ["H", "2i", 0.3874, 0.8828, 0.447], ["H", "2i", 0.3729, 0.287, 0.6714], ["H", "2i", 0.4605, 0.429, 0.7406], ["H", "2i", 0.4756, 0.7742, 0.9553], ["O", "2i", 0.002, 0.4801, 0.2756], ["N", "2i", 0.165, 0.6465, 0.3441], ["N", "2i", 0.2783, 0.8225, 0.437], ["N", "2i", 0.3439, 0.4544, 0.2113], ["N", "2i", 0.4859, 0.3413, 0.6863], ["Cl", "2i", 0.2485, 0.1156, 0.5935]], "relaxed_in": "r²SCAN+rVV10", "starting_structure": "a measured one from the Crystallography Open Database"}, "values": {"mean_charges_e": {"C": 0.55, "H": 0.31, "O": -1.15, "N": -1.32, "Cl": -0.76}, "charges_of_unlike_sites_e": {"C1": -0.03, "C2": 0.39, "C3": 0.03, "C4": 1.8, "C5": -0.04, "C6": 0.44, "C7": 1.84, "C8": 0.0, "H1": 0.52, "H2": 0.04, "H3": 0.48, "H4": 0.1, "H5": 0.04, "H6": 0.51, "H7": 0.5, "H8": 0.51, "H9": 0.07, "N1": -1.39, "N2": -1.3, "N3": -1.26, "N4": -1.33}, "mean_basin_volumes_Å3": {"C": 8.7, "H": 4.5, "O": 13.7, "N": 15.4, "Cl": 32.6}}, "ground_state": {"method": "r²SCAN+rVV10", "program": "our DFT code", "energy_above_hull_meV_per_atom": 168, "magnetic_order": "none"}, "run_times": {"this_property": ["Our DFT code, r²SCAN+rVV10 single point with Bader charges (46 atoms, 100 k-points): 30 s on 16 vCPUs (AMD EPYC)."]}}